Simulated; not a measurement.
{"formula": "AuAlTe2", "space_group": "Pccm", "property": "one free layer's structure and bands, and the energy to peel it off the crystal", "method": {"name": "r²SCAN+rVV10, with HSE06 for the gap that is marked so", "program": "dft", "known_error": "In our tests its exfoliation energies lay within the wide scatter of measurements for three crystals and 35% under the one measurement for a fourth, the gaps of 11 monolayers were on average a fifth narrower than tunnelling spectra give on a substrate (which itself narrows them), and the ionisation energies of three dichalcogenides were within 0.15 eV of the usual values on a substrate, so that with the narrow gaps their affinities came out 0.4 to 0.6 eV too large, while wide-gap BN's ionisation energy was 1.5 eV too small. Those tests were all without HSE06."}, "notes": ["Energies are for each Å² that the layer has in the crystal.", "The layer's other figures leave out spin–orbit coupling.", "The shortest contact between the crystal's layers is Te–Te.", "The layer was relaxed with about 14 Å of vacuum between its images, keeping its symmetry, and wasn't tested for distortions or unstable vibrations. Its cell is converged to about 0.3% by its stress, with any steps made between relaxations in fixed cells.", "The space group and the ground state are the bulk crystal's, as are the sizes of the errors in the later notes, though their warnings about the method hold for the layer too.", "The remaining notes are on the crystal's structure and ground state.", "Without spin–orbit coupling, a narrow gap in r²SCAN+rVV10 of a compound of Sb, Te, Hg or Tl can be too wide as well as too narrow.", "With spin–orbit coupling a gap in r²SCAN+rVV10 is usually too narrow, so it needn't be nearer the real one than the gap without."], "caution": "Some of these results are doubtful; see the notes after them.", "values": {"exfoliation_energy_meV_per_Å2": 15.6, "exfoliation_energy_meV_per_atom": 92, "exfoliation_energy_from_a_better_stacking_meV_per_Å2": 19.4, "layer_band_gap_eV": 1.93, "layer_gap_is_direct": true, "layer_valence_top_at": "Γ", "layer_conduction_bottom_at": "Γ", "layer_band_gap_hse06_eV": 2.35, "layer_band_gap_with_spin_orbit_eV": 1.79, "layer_ionisation_energy_eV": 5.26, "layer_electron_affinity_eV": 3.34, "layer_magnetic_order": "none", "layer_thickness_between_outermost_nuclei_Å": 3.13, "layer_strain_when_freed_percent": {"least": -2.8, "greatest": -2.0}, "layer_spacing_in_the_crystal_Å": 5.29, "shortest_contact_between_layers_Å": 3.73}, "structure": {"free_layer": {"layer_group_in_its_standard_setting": "pmaa", "cell": {"a": 6.418, "b": 6.949, "gamma": 90.0}, "columns": ["element", "x", "y", "height_Å"], "atoms": [["Au", 0.0, 0.0, 0.0], ["Au", 0.5, 0.0, 0.0], ["Al", 0.25, 0.5, 0.0], ["Al", 0.75, 0.5, 0.0], ["Te", 0.0, 0.7024, -1.563], ["Te", 0.5, 0.2976, -1.563], ["Te", 0.0, 0.2976, 1.563], ["Te", 0.5, 0.7024, 1.563]], "relaxed_in": "r²SCAN+rVV10"}, "bulk_crystal": {"cell": {"a": 5.292, "b": 7.152, "c": 6.552}, "sites": [["Au", "2a", 0, 0, 0], ["Al", "2g", 0, 0.5, 0.25], ["Te", "4q", 0.2814, 0.2955, 0]], "relaxed_in": "r²SCAN+rVV10", "starting_structure": "a calculated one from the Alexandria database"}}, "ground_state": {"method": "r²SCAN+rVV10", "program": "dft", "energy_above_hull_meV_per_atom": 32, "magnetic_order": "none"}, "notes_on_the_results": {"notes": ["By an estimate from runs of rigid layers, the crystal would gain 3.8 meV/Å² by sliding its layers to another stacking.", "Where the edges lie is less sure than the gap, since other valleys may come close.", "In HSE06, by the DFT code, at the same positions and without spin–orbit coupling, the layer's gap is 2.35 eV, direct or nearly so. The crystal's gap in HSE06 is 1.52 eV.", "In the DFT code's r²SCAN+rVV10, the layer's gap is 1.79 eV with spin–orbit coupling and 1.93 eV without.", "The remaining notes are on the crystal's structure and ground state.", "Another structure of this formula, one from OQMD in space group Ibam, lies 24 meV per atom below the crystal."]}, "run_times": {"this_property": ["r²SCAN+rVV10 single point, 6 runs (8 atoms): from 10 s to 13 s (both of those: 80 k-points) on 4 vCPUs (AMD EPYC), summing to 66 s.", "r²SCAN+rVV10 relaxation in a fixed cell, 5 runs (8 atoms, 16 k-points, cell with vacuum): from 21 s to 30 s (both of those: 5 steps) on 4 vCPUs (AMD EPYC), summing to 2.1 min.", "r²SCAN+rVV10 single point, 4 runs (8 atoms): from 11 s (80 k-points) to 25 s (12 k-points, cell with vacuum) on 4 vCPUs, summing to 69 s.", "r²SCAN+rVV10 single point with band energies, 2 runs (8 atoms, 16 k-points, bands at 36 k-points, cell with vacuum): 14 s each on 16 vCPUs (AMD EPYC).", "r²SCAN+rVV10 single point with band energies, 2 runs (8 atoms, 16 k-points, bands at 10 k-points, cell with vacuum): 21 to 27 s each on 4 vCPUs (AMD EPYC).", "HSE06 single point with band energies (8 atoms, 18 k-points, bands at 1 k-point): 18 s on 32 vCPUs (AMD EPYC).", "HSE06 single point with band energies (8 atoms, 64 k-points, bands at 1 k-point): 21 s on 16 vCPUs (AMD EPYC).", "r²SCAN+rVV10+SOC single point with band energies, 2 runs (8 atoms, 12 k-points, cell with vacuum): 15 s (with a search for the band edges over many further k-points) and 17 s (bands at 13 k-points) on 16 vCPUs (AMD EPYC).", "Together these used 52 vCPU-minutes."]}}